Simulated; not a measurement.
{"series": "Ti(CH3C(CH2)CH3)I3* → TiI3* + CH3C(CH2)CH3*, on the clean faces of conductors", "what_changes": "the face", "about": "These values are gathered from the members' own records, and the series may have further members that aren't given here. A pair of members is compared in the methods that have both. The methods disagree on it if two put it in opposite orders, each by more than any stated margin, and it's otherwise too close to tell if one is within that margin. Signs are counted likewise. A percentage is null where the mean size is within the margin. Agreement between methods doesn't show that they're right.", "quantities": [{"quantity": "the reaction's energy, in eV", "methods_and_checks": ["Plane-wave PAW DFT. rev-vdW-DF2 made the structures and vibrations, from starts that learned potentials proposed, and r²SCAN+rVV10, optB88-vdW and RPBE are single points on those structures. optB88-vdW is close kin to rev-vdW-DF2, so their agreement shows little, and RPBE has no dispersion, so it binds large fragments too weakly. A star marks what is adsorbed. Each fragment is alone in its cell on a clean face, where a film that grows is crowded and rough. Energies are electronic, with no zero-point energy unless they say so. Against 9 binding energies of H, O and small molecules on Ru, Rh and Ir, derived from measurements, the mean absolute error was 0.33 eV (29% of the mean size) in rev-vdW-DF2, 0.49 (43%) in r²SCAN+rVV10, 0.33 (29%) in optB88-vdW and 0.29 (25%) in RPBE. In rev-vdW-DF2, all of them were too strong. RPBE's error is mostly that of NH₃ and two alkanes, which it binds too weakly or not at all. In rev-vdW-DF2, 7 differences between them of over 0.2 eV (0.61 on average) were 25% off, and 100% had the right sign. So rev-vdW-DF2 missed our pass mark (0.2 eV and 25%, with differences under 50% off and 85% right in sign). Trends between faces are barely tested. No measured case had a halogen, a precursor or a large ligand, or was on Mo or a compound. In all 26 whole reactions that were checked against tabulated enthalpies (of metal halides, carbonyls and RuO₄), all four methods put the way from the gaseous precursor to the film too far uphill, by a mean 1.6 to 1.9 eV a molecule (47% to 57% of the mean size). Their spread doesn't show this error, and how it's shared among the steps is unknown."], "members": [{"member": "Al₃Ti(110)", "note": "Ti(CH3C(CH2)CH3)I3* has a moment in r²SCAN+rVV10 that differs from rev-vdW-DF2's by over 2 μB, so that energy may include the slab's own magnetism.", "rev-vdW-DF2": -0.16, "r²SCAN+rVV10": -0.17, "optB88-vdW": -0.14, "RPBE": -0.62}, {"member": "γ-TiAl(110)", "rev-vdW-DF2": -0.28, "r²SCAN+rVV10": -0.29, "optB88-vdW": -0.27, "RPBE": -0.75}], "agreement": {"margin": 0.05, "all methods but RPBE": {"on_each_member's_sign": {"agree": 2, "disagree": 0}, "on_each_pair's_order": {"agree": 1, "disagree": 0}}, "all methods": {"on_each_member's_sign": {"agree": 2, "disagree": 0}, "on_each_pair's_order": {"agree": 1, "disagree": 0}}, "r²SCAN+rVV10 against rev-vdW-DF2": {"on_each_member's_sign": {"agree": 2, "disagree": 0}, "on_each_pair's_order": {"agree": 1, "disagree": 0}, "mean_difference": -0.01, "mean_absolute_difference_as_percent_of_the_mean_size": 4.5, "mean_absolute_difference_in_changes_between_members_as_percent_of_their_mean_size": 0.0}, "optB88-vdW against rev-vdW-DF2": {"on_each_member's_sign": {"agree": 2, "disagree": 0}, "on_each_pair's_order": {"agree": 1, "disagree": 0}, "mean_difference": 0.015, "mean_absolute_difference_as_percent_of_the_mean_size": 6.8, "mean_absolute_difference_in_changes_between_members_as_percent_of_their_mean_size": 8.3}, "RPBE against rev-vdW-DF2": {"on_each_member's_sign": {"agree": 2, "disagree": 0}, "on_each_pair's_order": {"agree": 1, "disagree": 0}, "mean_difference": -0.465, "mean_absolute_difference_as_percent_of_the_mean_size": 211.4, "mean_absolute_difference_in_changes_between_members_as_percent_of_their_mean_size": 8.3}}}, {"quantity": "the barrier, as the rise from the reactants to the highest of them, the top and the products, in eV", "methods_and_checks": ["Plane-wave PAW DFT. rev-vdW-DF2 made the structures and vibrations, from starts that learned potentials proposed, and r²SCAN+rVV10, optB88-vdW and RPBE are single points on those structures. optB88-vdW is close kin to rev-vdW-DF2, so their agreement shows little, and RPBE has no dispersion, so it binds large fragments too weakly. A star marks what is adsorbed. Each fragment is alone in its cell on a clean face, where a film that grows is crowded and rough. Energies are electronic, with no zero-point energy unless they say so. Against 15 barriers of small molecules on Ru, Rh, Ir and NiAl, derived from measurements (three are those of functionals that match molecular beams, one of them RPBE), the mean absolute error was 0.41 eV (46% of the mean size) in rev-vdW-DF2, 0.50 (55%) in r²SCAN+rVV10, 0.35 (39%) in optB88-vdW and 0.16 (18%) in RPBE. On average rev-vdW-DF2 put the 7 from the gas 0.56 eV (77%) too low, the 5 splittings on the surface 0.29 eV (31%) too low and the 3 recombinations 0.28 eV (22%) too high. In rev-vdW-DF2, 29 differences between them of over 0.2 eV (0.87 on average) were 58% off, and 86% had the right sign. So rev-vdW-DF2 missed our pass mark (0.2 eV and 25%, with differences under 50% off and 85% right in sign). RPBE met it. Trends between faces are barely tested. No measured case had a halogen, a precursor or a large ligand, or was on Mo or a silicide. In all 26 whole reactions that were checked against tabulated enthalpies (of metal halides, carbonyls and RuO₄), all four methods put the way from the gaseous precursor to the film too far uphill, by a mean 1.6 to 1.9 eV a molecule (47% to 57% of the mean size). Their spread doesn't show this error, and how it's shared among the steps is unknown."], "members": [{"member": "Al₃Ti(110)", "note": "Ti(CH3C(CH2)CH3)I3* has a moment in r²SCAN+rVV10 that differs from rev-vdW-DF2's by over 2 μB, so that energy may include the slab's own magnetism. On a rigid slab the saddle has no imaginary mode, so its lowest one is left out of the rates. The top has a moment in r²SCAN+rVV10 that differs from rev-vdW-DF2's by over 2 μB, so that energy may include the slab's own magnetism.", "rev-vdW-DF2": 0.28, "r²SCAN+rVV10": 0.24, "optB88-vdW": 0.23, "RPBE": 0.18}, {"member": "γ-TiAl(110)", "note": "On the lowest proposed path DFT couldn't converge this step's saddle, so the barrier is only an estimate, which may be too high or too low. The top has a moment, but r²SCAN+rVV10 would make the whole slab a magnet. So that method ran without spin, and its energy includes rev-vdW-DF2's change with spin, of -0.04 eV. The top has a moment in RPBE that differs from rev-vdW-DF2's by over 2 μB, so that energy may include the slab's own magnetism.", "rev-vdW-DF2": 0.24, "r²SCAN+rVV10": 0.28, "optB88-vdW": 0.21, "RPBE": 0.0}], "agreement": {"margin": 0.05, "all methods but RPBE": {"on_each_member's_sign": {"agree": 2, "disagree": 0}, "on_each_pair's_order": {"agree": 0, "disagree": 0, "too_close_to_tell": 1}}, "all methods": {"on_each_member's_sign": {"agree": 1, "disagree": 0, "too_close_to_tell": 1}, "on_each_pair's_order": {"agree": 0, "disagree": 0, "too_close_to_tell": 1}}, "r²SCAN+rVV10 against rev-vdW-DF2": {"on_each_member's_sign": {"agree": 2, "disagree": 0}, "on_each_pair's_order": {"agree": 0, "disagree": 0, "too_close_to_tell": 1}, "mean_difference": 0.0, "mean_absolute_difference_as_percent_of_the_mean_size": 15.4, "mean_absolute_difference_in_changes_between_members_as_percent_of_their_mean_size": null}, "optB88-vdW against rev-vdW-DF2": {"on_each_member's_sign": {"agree": 2, "disagree": 0}, "on_each_pair's_order": {"agree": 0, "disagree": 0, "too_close_to_tell": 1}, "mean_difference": -0.04, "mean_absolute_difference_as_percent_of_the_mean_size": 15.4, "mean_absolute_difference_in_changes_between_members_as_percent_of_their_mean_size": null}, "RPBE against rev-vdW-DF2": {"on_each_member's_sign": {"agree": 1, "disagree": 0, "too_close_to_tell": 1}, "on_each_pair's_order": {"agree": 0, "disagree": 0, "too_close_to_tell": 1}, "mean_difference": -0.17, "mean_absolute_difference_as_percent_of_the_mean_size": 65.4, "mean_absolute_difference_in_changes_between_members_as_percent_of_their_mean_size": null}}}]}